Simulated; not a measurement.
{"formula": "Lu", "space_group": "P6_3/mmc", "property": "the elastic constants, and the bulk, shear and Young's moduli", "method": {"name": "small strains, starting from the crystal as relaxed in r²SCAN", "program": "our DFT code", "run_in": "r²SCAN", "as_run": ["Our DFT code strained the relaxed crystal, in r²SCAN."], "in_general": "The cell is strained slightly along each independent direction, its atoms are relaxed, and the elastic constants are read from the stresses, in the ground state's own method and magnetic order. The moduli are Hill's means for a dense polycrystal at 0 K. They say how a perfect crystal gives at first, and nothing of when it yields or breaks. Our DFT code, VASP or ABINIT gives the forces and stresses, and our own scripts fit the constants to them. Outside our DFT code they also relax the atoms, and they correct VASP's stress for its cutoff."}, "notes": ["Our DFT code strained the relaxed crystal, in r²SCAN."], "structure": {"cell": {"a": 3.475, "c": 5.603}, "sites": [["Lu", "2c", "1/3", "2/3", 0.25]], "relaxed_in": "r²SCAN", "starting_structure": "a measured one from the Crystallography Open Database"}, "values": {"bulk_modulus_in_GPa": 49, "shear_modulus_in_GPa": 36, "Young's_modulus_in_GPa": 88}, "notes_on_the_results": {"notes": ["Elastic constants in GPa (atoms relaxed under strains of about 2%, x along a and y in the plane of a and b): C₁₁ = 99.7, C₁₂ = 33.7, C₁₃ = 17.0, C₃₃ = 103, C₄₄ = 36.3.", "A polycrystal, by Hill's mean: bulk modulus 48.5 GPa, shear modulus 36.5 GPa, Young's modulus 87.5 GPa, Poisson's ratio 0.20."]}, "run_times": {"this_calculation": ["Our DFT code, r²SCAN relaxation in a fixed cell for the elastic constants, 5 runs (2 atoms, 8,640 k-points, spin-polarised): from 22 s (1 step) to 6.4 min (4 steps) on 16 vCPUs (AMD EPYC), summing to 11 min."]}}